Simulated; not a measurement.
{"material": "amorphous Ge₀.₆Al₀.₄O₁.₃₁N₀.₃₃ on Si", "family": "amorphous insulators on silicon, germanium and other cubic channels", "design": {"channel": "Si", "host": "Ge", "guest": "Al", "share": 0.4, "nitrogen": 0.2}, "what": "one periodic stack of amorphous Ge₀.₆Al₀.₄O₁.₃₁N₀.₃₃ and Si(001), with two interfaces", "formula": "Al20Ge30N20O76Si88", "method": "A stack is periodic, with two abrupt interfaces on Si(001), and has no native oxide, interlayer, hydrogen or fixed charge. The insulator has just enough extra anions to take the electrons of the faces' cut bonds. The insulator was melted and quenched between the faces by the learned potential PET-MAD, with every mass set to 25 u, under restraints that keep the channel whole, its back bonds free of anions, the anions apart and the film unpolarised. Then r²SCAN relaxed it for up to about eight steps at one k-point, with the channel's inner planes held, and lined up the two sides by the potentials at their atoms. The insulator's edges are medians over 6 cells of the glass alone, which PET-MAD quenched and r²SCAN relaxed. They are from PBE0 with 1/ε∞ of exact exchange, in one snapshot of PET-MAD's zero-point and 300 K vibrations. The channel's edges are HSE06's at r²SCAN's lattice, with the valence edge raised as spin–orbit coupling raises r²SCAN's. The code is our DFT code, but for the channel's lattice and spin–orbit shift and the glass's ε∞, which are VASP's.", "check_against_measurements": {"summary": "This method failed its check, against internal photoemission from one group on 12 channels and photoemission from seven groups on silicon. Between channels, a change in the insulator's conduction edge over the channel's valence edge was 0.68 eV off (root mean square), where 0.5 was allowed and predicting no change gives 0.70. A change of insulator was 0.69 eV off for electrons, against 0.64, and 0.87 for holes, against 0.92. Without silica, both were about twice as far off as predicting no change. Against internal photoemission, the conduction edges of insulators other than silica lay 0.5 eV too low on silicon, on average, and 0.5 eV too high on germanium. Barriers for holes were 0.7 eV too high on average, and Al₂O₃'s and HfO₂'s on silicon 0.9 to 2.3 eV too high. Nine of the alloy channels weren't compared, SiGe among them. The channel's gap, which the barrier for electrons subtracts, is unchecked, as are the density, the permittivity and the bonds.", "properties": {}}, "caveats": ["The potential feels no long-range field, and it sets where the ions near the interface end up, and so the interface's dipole. Melting eight pairs again in r²SCAN moved their mean barriers by up to 0.7 eV, and the standard errors leave that out.", "A stack has a gap if r²SCAN gives it over 0.3 eV at its one k-point. The others are averaged in, and the mean is unsound if they are the majority.", "By our own rule, a cell is partly crystallised if its cations' strongest Bragg peak is over half a perfect crystal's. Glassy ones have 0.15 to 0.4 of it, and some lie between.", "The hybrid's gaps of these glasses can miss those of real films by about 2 eV either way. Silica's is 9.9 eV against a measured 8.9 (Afanas'ev and Stesmans, 2000)."], "this_stack": {"electron_barrier_ev": 0.824, "hole_barrier_ev": 3.575, "r2scan_gap_at_one_k_point_ev": 0.438}, "mean_of_all_stacks": {"electron_barrier_ev": null, "hole_barrier_ev": null, "percent_with_a_gap": 20.0}, "partly_crystallised": false, "strongest_bragg_peak_of_the_cations": 0.274, "mean_atom_of_the_channel_faces": {"bonds_to_insulator_anions": 2.062, "bonds_to_insulator_cations": 0.0, "bonds_along_the_face": 0.0, "share_with_under_four_bonds": 0.0}, "largest_force_left_ev_angstrom": 0.085, "quench_ps": 14.7, "structure_from_learned_potential": {"lattice_angstrom": [[10.88, 0.0, 0.0], [0.0, 10.88, 0.0], [0.0, 0.0, 32.126]], "sites_fractional": [["Si", 0.9725, 0.9684, 0.4208], ["Si", 0.2701, 0.2865, 0.4309], ["Si", 0.9748, 0.481, 0.4198], ["Si", 0.2822, 0.7637, 0.4303], ["Si", 0.4953, 0.9719, 0.4274], ["Si", 0.7688, 0.2714, 0.4188], ["Si", 0.4985, 0.4766, 0.4262], ["Si", 0.7533, 0.7739, 0.4198], ["Si", 0.1306, 0.3784, 0.3817], ["Si", 0.3728, 0.1247, 0.3888], ["Si", 0.1335, 0.869, 0.3837], ["Si", 0.3851, 0.6249, 0.3841], ["Si", 0.6236, 0.3729, 0.3776], ["Si", 0.876, 0.1212, 0.3795], ["Si", 0.6202, 0.8796, 0.3761], ["Si", 0.8673, 0.6268, 0.38], ["Si", 0.0046, 0.2504, 0.3394], ["Si", 0.2506, 0.0033, 0.3416], ["Si", 0.0029, 0.7494, 0.3399], ["Si", 0.2541, 0.5055, 0.3401], ["Si", 0.4943, 0.2426, 0.3401], ["Si", 0.7493, 0.0031, 0.3368], ["Si", 0.4986, 0.7471, 0.3379], ["Si", 0.7476, 0.5009, 0.3373], ["Si", 0.125, 0.125, 0.2963], ["Si", 0.375, 0.375, 0.2963], ["Si", 0.125, 0.625, 0.2963], ["Si", 0.375, 0.875, 0.2963], ["Si", 0.625, 0.125, 0.2963], ["Si", 0.875, 0.375, 0.2963], ["Si", 0.625, 0.625, 0.2963], ["Si", 0.875, 0.875, 0.2963], ["Si", 0.0, 0.0, 0.254], ["Si", 0.25, 0.25, 0.254], ["Si", 0.0, 0.5, 0.254], ["Si", 0.25, 0.75, 0.254], ["Si", 0.5, 0.0, 0.254], ["Si", 0.75, 0.25, 0.254], ["Si", 0.5, 0.5, 0.254], ["Si", 0.75, 0.75, 0.254], ["Si", 0.125, 0.375, 0.2117], ["Si", 0.375, 0.125, 0.2117], ["Si", 0.125, 0.875, 0.2117], ["Si", 0.375, 0.625, 0.2117], ["Si", 0.625, 0.375, 0.2117], ["Si", 0.875, 0.125, 0.2117], ["Si", 0.625, 0.875, 0.2117], ["Si", 0.875, 0.625, 0.2117], ["Si", 0.0, 0.25, 0.1693], ["Si", 0.25, 0.0, 0.1693], ["Si", 0.0, 0.75, 0.1693], ["Si", 0.25, 0.5, 0.1693], ["Si", 0.5, 0.25, 0.1693], ["Si", 0.75, 0.0, 0.1693], ["Si", 0.5, 0.75, 0.1693], ["Si", 0.75, 0.5, 0.1693], ["Si", 0.125, 0.125, 0.127], ["Si", 0.375, 0.375, 0.127], ["Si", 0.125, 0.625, 0.127], ["Si", 0.375, 0.875, 0.127], ["Si", 0.625, 0.125, 0.127], ["Si", 0.875, 0.375, 0.127], ["Si", 0.625, 0.625, 0.127], ["Si", 0.875, 0.875, 0.127], ["Si", 0.9968, 0.0033, 0.082], ["Si", 0.238, 0.2558, 0.0883], ["Si", 0.9946, 0.5048, 0.0831], ["Si", 0.2555, 0.7411, 0.0831], ["Si", 0.489, 0.0112, 0.0838], ["Si", 0.7576, 0.2488, 0.0825], ["Si", 0.5054, 0.4946, 0.086], ["Si", 0.7418, 0.7599, 0.0844], ["Si", 0.1117, 0.3623, 0.0428], ["Si", 0.3527, 0.1428, 0.0422], ["Si", 0.1383, 0.8819, 0.044], ["Si", 0.3747, 0.5964, 0.0407], ["Si", 0.6462, 0.3927, 0.0433], ["Si", 0.8649, 0.1202, 0.0335], ["Si", 0.6007, 0.8757, 0.0418], ["Si", 0.8736, 0.6414, 0.0428], ["Si", 0.0238, 0.2256, 0.9929], ["Si", 0.2329, 0.0218, 0.9971], ["Si", 0.0025, 0.771, 0.0041], ["Si", 0.2841, 0.4184, 0.0043], ["Si", 0.5393, 0.2828, 0.9942], ["Si", 0.6863, 0.0241, 0.9973], ["Si", 0.5015, 0.7188, 0.0], ["Si", 0.7352, 0.5446, 0.9973], ["Ge", 0.1398, 0.394, 0.6919], ["N", 0.744, 0.257, 0.9113], ["O", 0.2524, 0.4215, 0.9549], ["O", 0.1937, 0.259, 0.712], ["Ge", 0.7597, 0.2228, 0.657], ["Ge", 0.5113, 0.6868, 0.6454], ["O", 0.2206, 0.0462, 0.7613], ["O", 0.4611, 0.7819, 0.602], ["Al", 0.2281, 0.9854, 0.7115], ["O", 0.0833, 0.6987, 0.9688], ["Al", 0.8424, 0.7336, 0.7738], ["O", 0.7092, 0.0212, 0.8658], ["Ge", 0.6424, 0.6307, 0.8572], ["O", 0.9646, 0.0262, 0.7558], ["O", 0.7446, 0.448, 0.5603], ["O", 0.3302, 0.292, 0.793], ["O", 0.6152, 0.201, 0.6864], ["O", 0.2183, 0.8098, 0.7259], ["O", 0.1848, 0.4315, 0.6404], ["O", 0.8769, 0.3702, 0.4277], ["Al", 0.9224, 0.7068, 0.6473], ["Ge", 0.3513, 0.8489, 0.9236], ["Al", 0.9202, 0.2829, 0.7997], ["Ge", 0.0412, 0.5667, 0.7999], ["O", 0.4913, 0.6502, 0.5294], ["O", 0.0096, 0.5416, 0.4627], ["O", 0.1843, 0.3214, 0.8753], ["N", 0.3964, 0.8636, 0.4501], ["O", 0.7562, 0.6713, 0.5292], ["O", 0.7059, 0.2391, 0.4623], ["O", 0.5313, 0.3524, 0.9511], ["O", 0.5112, 0.1306, 0.9105], ["O", 0.3946, 0.6155, 0.758], ["N", 0.798, 0.2315, 0.7655], ["O", 0.5446, 0.2208, 0.7698], ["Ge", 0.4916, 0.1186, 0.6659], ["O", 0.9165, 0.8791, 0.9834], ["O", 0.316, 0.809, 0.8115], ["Ge", 0.8439, 0.3599, 0.9368], ["O", 0.0708, 0.538, 0.9028], ["Ge", 0.3619, 0.9208, 0.5039], ["O", 0.9198, 0.8512, 0.6713], ["O", 0.175, 0.4851, 0.8052], ["N", 0.8638, 0.1167, 0.6835], ["N", 0.6747, 0.9933, 0.7376], ["O", 0.9338, 0.8772, 0.5334], ["Al", 0.345, 0.7697, 0.7584], ["O", 0.4129, 0.7467, 0.9604], ["N", 0.4752, 0.0739, 0.6135], ["O", 0.9383, 0.0339, 0.6058], ["O", 0.0736, 0.119, 0.5379], ["Ge", 0.625, 0.842, 0.7206], ["O", 0.5776, 0.517, 0.4654], ["O", 0.5586, 0.5772, 0.7075], ["N", 0.3637, 0.6259, 0.6634], ["O", 0.2792, 0.8166, 0.5359], ["O", 0.9222, 0.0445, 0.9135], ["Ge", 0.9046, 0.7705, 0.847], ["O", 0.7213, 0.1745, 0.6066], ["O", 0.8649, 0.8686, 0.4314], ["O", 0.488, 0.9945, 0.8066], ["N", 0.706, 0.9062, 0.5852], ["Al", 0.2133, 0.1692, 0.5181], ["N", 0.0585, 0.7032, 0.8356], ["N", 0.5583, 0.7054, 0.8164], ["O", 0.5086, 0.3451, 0.5983], ["Ge", 0.5896, 0.9965, 0.9036], ["O", 0.2019, 0.2688, 0.4742], ["Ge", 0.6547, 0.4128, 0.602], ["Al", 0.1941, 0.333, 0.8213], ["Al", 0.5408, 0.9272, 0.5865], ["O", 0.9326, 0.4442, 0.7914], ["O", 0.5881, 0.0268, 0.4627], ["Al", 0.6998, 0.5207, 0.6795], ["O", 0.6667, 0.7428, 0.458], ["N", 0.2133, 0.7878, 0.8962], ["O", 0.2015, 0.6967, 0.4637], ["Al", 0.3347, 0.2477, 0.7373], ["Ge", 0.3884, 0.5303, 0.7098], ["N", 0.3982, 0.0862, 0.7126], ["Ge", 0.2244, 0.5863, 0.6331], ["Ge", 0.0859, 0.0638, 0.7894], ["N", 0.8076, 0.0952, 0.527], ["O", 0.3058, 0.9714, 0.9566], ["O", 0.3119, 0.2205, 0.5579], ["O", 0.2852, 0.0505, 0.4913], ["Ge", 0.1783, 0.8222, 0.8418], ["O", 0.0921, 0.6707, 0.6571], ["N", 0.0033, 0.3094, 0.9465], ["O", 0.3886, 0.2804, 0.0118], ["Ge", 0.3742, 0.7082, 0.5581], ["Ge", 0.8195, 0.1331, 0.8827], ["Al", 0.8132, 0.8006, 0.5587], ["O", 0.2657, 0.6111, 0.582], ["O", 0.0821, 0.2288, 0.797], ["Ge", 0.9668, 0.0018, 0.6585], ["Al", 0.6227, 0.641, 0.4975], ["Ge", 0.4605, 0.2055, 0.5735], ["O", 0.7026, 0.72, 0.7466], ["O", 0.9867, 0.3997, 0.701], ["Al", 0.6699, 0.3326, 0.7546], ["N", 0.7422, 0.384, 0.6487], ["O", 0.4104, 0.3734, 0.713], ["Al", 0.5704, 0.278, 0.9045], ["Al", 0.5666, 0.606, 0.7674], ["O", 0.842, 0.6067, 0.6809], ["O", 0.8744, 0.6883, 0.596], ["O", 0.5197, 0.3427, 0.8594], ["O", 0.7469, 0.4554, 0.7294], ["Ge", 0.8563, 0.9101, 0.9339], ["N", 0.9197, 0.7804, 0.9026], ["O", 0.1232, 0.0074, 0.6725], ["O", 0.5744, 0.4448, 0.783], ["N", 0.6967, 0.9553, 0.948], ["O", 0.8162, 0.646, 0.8232], ["Ge", 0.5284, 0.0566, 0.7595], ["O", 0.4728, 0.8466, 0.7394], ["N", 0.9843, 0.6475, 0.7502], ["O", 0.6187, 0.5733, 0.6293], ["O", 0.9066, 0.2036, 0.8459], ["O", 0.599, 0.8084, 0.6677], ["O", 0.5608, 0.1951, 0.5312], ["N", 0.4761, 0.8806, 0.8874], ["O", 0.0091, 0.0342, 0.4635], ["Ge", 0.8222, 0.0922, 0.7385], ["Al", 0.483, 0.3292, 0.8092], ["O", 0.2042, 0.5357, 0.7165], ["Ge", 0.6668, 0.1259, 0.4983], ["O", 0.0055, 0.5406, 0.5437], ["Al", 0.8553, 0.5648, 0.5564], ["Ge", 0.79, 0.0472, 0.5819], ["Al", 0.1177, 0.6824, 0.7132], ["O", 0.4889, 0.9429, 0.5361], ["Ge", 0.1299, 0.3944, 0.9191], ["Ge", 0.0739, 0.697, 0.9141], ["Ge", 0.9625, 0.0271, 0.5163], ["Al", 0.4753, 0.849, 0.8308], ["O", 0.6236, 0.6418, 0.986], ["O", 0.3865, 0.3813, 0.437], ["O", 0.1269, 0.1202, 0.9822], ["N", 0.8029, 0.5019, 0.9537], ["O", 0.8667, 0.8645, 0.8049], ["O", 0.583, 0.138, 0.9951], ["Al", 0.8991, 0.5091, 0.7254], ["O", 0.108, 0.9677, 0.8334], ["Ge", 0.1239, 0.5416, 0.5047]]}, "structure_after_r2scan": {"lattice_angstrom": [[10.88, 0.0, 0.0], [0.0, 10.88, 0.0], [0.0, 0.0, 32.126]], "sites_fractional": [["Si", 0.9743, 0.9679, 0.4209], ["Si", 0.271, 0.2873, 0.4306], ["Si", 0.9767, 0.4843, 0.422], ["Si", 0.2858, 0.7676, 0.4303], ["Si", 0.4994, 0.9779, 0.4261], ["Si", 0.7706, 0.2744, 0.4204], ["Si", 0.4985, 0.4768, 0.4268], ["Si", 0.7539, 0.7757, 0.4208], ["Si", 0.1305, 0.3811, 0.3824], ["Si", 0.3744, 0.1273, 0.3884], ["Si", 0.1344, 0.8701, 0.3828], ["Si", 0.3864, 0.6252, 0.3836], ["Si", 0.6248, 0.3739, 0.3779], ["Si", 0.8768, 0.1233, 0.3801], ["Si", 0.6227, 0.8802, 0.376], ["Si", 0.8687, 0.6282, 0.3812], ["Si", 0.0056, 0.252, 0.34], ["Si", 0.2525, 0.0041, 0.3415], ["Si", 0.0028, 0.7494, 0.3402], ["Si", 0.2542, 0.5055, 0.3402], ["Si", 0.4956, 0.2443, 0.3402], ["Si", 0.7513, 0.0043, 0.3372], ["Si", 0.4999, 0.7479, 0.3381], ["Si", 0.7496, 0.5026, 0.3381], ["Si", 0.125, 0.125, 0.2963], ["Si", 0.375, 0.375, 0.2963], ["Si", 0.125, 0.625, 0.2963], ["Si", 0.375, 0.875, 0.2963], ["Si", 0.625, 0.125, 0.2963], ["Si", 0.875, 0.375, 0.2963], ["Si", 0.625, 0.625, 0.2963], ["Si", 0.875, 0.875, 0.2963], ["Si", 0.0, 0.0, 0.254], ["Si", 0.25, 0.25, 0.254], ["Si", 0.0, 0.5, 0.254], ["Si", 0.25, 0.75, 0.254], ["Si", 0.5, 0.0, 0.254], ["Si", 0.75, 0.25, 0.254], ["Si", 0.5, 0.5, 0.254], ["Si", 0.75, 0.75, 0.254], ["Si", 0.125, 0.375, 0.2117], ["Si", 0.375, 0.125, 0.2117], ["Si", 0.125, 0.875, 0.2117], ["Si", 0.375, 0.625, 0.2117], ["Si", 0.625, 0.375, 0.2117], ["Si", 0.875, 0.125, 0.2117], ["Si", 0.625, 0.875, 0.2117], ["Si", 0.875, 0.625, 0.2117], ["Si", 0.0, 0.25, 0.1693], ["Si", 0.25, 0.0, 0.1693], ["Si", 0.0, 0.75, 0.1693], ["Si", 0.25, 0.5, 0.1693], ["Si", 0.5, 0.25, 0.1693], ["Si", 0.75, 0.0, 0.1693], ["Si", 0.5, 0.75, 0.1693], ["Si", 0.75, 0.5, 0.1693], ["Si", 0.125, 0.125, 0.127], ["Si", 0.375, 0.375, 0.127], ["Si", 0.125, 0.625, 0.127], ["Si", 0.375, 0.875, 0.127], ["Si", 0.625, 0.125, 0.127], ["Si", 0.875, 0.375, 0.127], ["Si", 0.625, 0.625, 0.127], ["Si", 0.875, 0.875, 0.127], ["Si", 0.9986, 0.0022, 0.0823], ["Si", 0.2409, 0.2528, 0.0882], ["Si", 0.9976, 0.5015, 0.0835], ["Si", 0.2583, 0.7388, 0.0836], ["Si", 0.4924, 0.008, 0.0839], ["Si", 0.7595, 0.2466, 0.0828], ["Si", 0.5061, 0.4932, 0.0863], ["Si", 0.7455, 0.7562, 0.0847], ["Si", 0.1143, 0.3596, 0.0427], ["Si", 0.3572, 0.1382, 0.0429], ["Si", 0.1421, 0.8799, 0.0453], ["Si", 0.3759, 0.5942, 0.0407], ["Si", 0.6468, 0.389, 0.0445], ["Si", 0.8683, 0.1187, 0.0333], ["Si", 0.6044, 0.8704, 0.0425], ["Si", 0.8764, 0.6361, 0.0433], ["Si", 0.0302, 0.2204, 0.9929], ["Si", 0.2382, 0.0178, 0.9982], ["Si", 0.0082, 0.7654, 0.0067], ["Si", 0.288, 0.4143, 0.005], ["Si", 0.5451, 0.278, 0.9948], ["Si", 0.6911, 0.019, 0.9992], ["Si", 0.508, 0.7122, 0.0008], ["Si", 0.7391, 0.5362, 0.9991], ["Ge", 0.1459, 0.3929, 0.6913], ["N", 0.7574, 0.2509, 0.9057], ["O", 0.2607, 0.4152, 0.9551], ["O", 0.1984, 0.2578, 0.7116], ["Ge", 0.7584, 0.2159, 0.6586], ["Ge", 0.5131, 0.6912, 0.6454], ["O", 0.2174, 0.0362, 0.7654], ["O", 0.4657, 0.7828, 0.6016], ["Al", 0.2253, 0.9843, 0.7152], ["O", 0.09, 0.6926, 0.9714], ["Al", 0.8454, 0.7264, 0.7757], ["O", 0.717, 0.0028, 0.8675], ["Ge", 0.6473, 0.6492, 0.8595], ["O", 0.9678, 0.0246, 0.7578], ["O", 0.7421, 0.445, 0.5653], ["O", 0.338, 0.2882, 0.7923], ["O", 0.6152, 0.1758, 0.6848], ["O", 0.2199, 0.806, 0.7278], ["O", 0.1908, 0.4338, 0.6403], ["O", 0.8791, 0.3722, 0.4288], ["Al", 0.9258, 0.7105, 0.6466], ["Ge", 0.3557, 0.8425, 0.9248], ["Al", 0.9305, 0.2757, 0.805], ["Ge", 0.0463, 0.5554, 0.8034], ["O", 0.489, 0.6456, 0.5298], ["O", 0.0103, 0.5412, 0.4658], ["O", 0.1927, 0.3227, 0.8749], ["N", 0.4, 0.8693, 0.4482], ["O", 0.7538, 0.6682, 0.5308], ["O", 0.7086, 0.2449, 0.4645], ["O", 0.5452, 0.344, 0.9509], ["O", 0.5221, 0.124, 0.9111], ["O", 0.3961, 0.6154, 0.7596], ["N", 0.8106, 0.2372, 0.7674], ["O", 0.5574, 0.2241, 0.7696], ["Ge", 0.4846, 0.1092, 0.665], ["O", 0.9216, 0.8718, 0.9853], ["O", 0.3195, 0.8095, 0.8127], ["Ge", 0.851, 0.3492, 0.9364], ["O", 0.0758, 0.5334, 0.9045], ["Ge", 0.3727, 0.9216, 0.5028], ["O", 0.9216, 0.8515, 0.6723], ["O", 0.1856, 0.4809, 0.8021], ["N", 0.8659, 0.1155, 0.6858], ["N", 0.6801, 0.9929, 0.7413], ["O", 0.9378, 0.8747, 0.5341], ["Al", 0.3485, 0.7698, 0.7598], ["O", 0.4219, 0.7407, 0.9605], ["N", 0.4728, 0.069, 0.6118], ["O", 0.9438, 0.0348, 0.6073], ["O", 0.0815, 0.1124, 0.5381], ["Ge", 0.6294, 0.844, 0.7223], ["O", 0.579, 0.5186, 0.4656], ["O", 0.5616, 0.5762, 0.711], ["N", 0.3678, 0.6292, 0.6647], ["O", 0.2845, 0.8265, 0.5366], ["O", 0.9282, 0.0367, 0.9169], ["Ge", 0.9126, 0.7648, 0.8487], ["O", 0.7319, 0.1781, 0.6066], ["O", 0.8657, 0.8705, 0.4323], ["O", 0.4896, 0.0005, 0.8073], ["N", 0.7125, 0.907, 0.5867], ["Al", 0.2181, 0.1699, 0.5179], ["N", 0.0646, 0.6954, 0.8366], ["N", 0.5602, 0.7098, 0.817], ["O", 0.5068, 0.3405, 0.6009], ["Ge", 0.5961, 0.9873, 0.9055], ["O", 0.2013, 0.2667, 0.4737], ["Ge", 0.6514, 0.4082, 0.6063], ["Al", 0.2023, 0.3312, 0.821], ["Al", 0.5473, 0.9265, 0.5849], ["O", 0.9432, 0.4337, 0.8127], ["O", 0.5937, 0.0312, 0.4613], ["Al", 0.6964, 0.5223, 0.6822], ["O", 0.6688, 0.7461, 0.4596], ["N", 0.2183, 0.7801, 0.8979], ["O", 0.2112, 0.701, 0.4648], ["Al", 0.3394, 0.2501, 0.7366], ["Ge", 0.3922, 0.5322, 0.7109], ["N", 0.3984, 0.0852, 0.7144], ["Ge", 0.2287, 0.5897, 0.6345], ["Ge", 0.0838, 0.0588, 0.7943], ["N", 0.8139, 0.0923, 0.5267], ["O", 0.31, 0.9645, 0.9579], ["O", 0.3123, 0.2294, 0.5581], ["O", 0.3069, 0.0593, 0.4936], ["Ge", 0.1826, 0.8149, 0.8437], ["O", 0.093, 0.6694, 0.6591], ["N", 0.0115, 0.3013, 0.9458], ["O", 0.3921, 0.2765, 0.0109], ["Ge", 0.3741, 0.7115, 0.5575], ["Ge", 0.8292, 0.1156, 0.8824], ["Al", 0.8154, 0.7996, 0.5585], ["O", 0.2635, 0.6203, 0.5832], ["O", 0.0912, 0.2255, 0.7984], ["Ge", 0.9692, 0.0026, 0.6601], ["Al", 0.6214, 0.6427, 0.4979], ["Ge", 0.4598, 0.2049, 0.5734], ["O", 0.7077, 0.7213, 0.7473], ["O", 0.9924, 0.3992, 0.7006], ["Al", 0.6853, 0.3418, 0.7593], ["N", 0.7297, 0.3775, 0.6547], ["O", 0.4146, 0.3751, 0.7127], ["Al", 0.5811, 0.2706, 0.9041], ["Al", 0.5677, 0.6073, 0.7695], ["O", 0.8416, 0.6079, 0.6784], ["O", 0.8785, 0.6889, 0.5958], ["O", 0.5251, 0.3341, 0.8596], ["O", 0.7579, 0.4649, 0.733], ["Ge", 0.8612, 0.9016, 0.9362], ["N", 0.9263, 0.7737, 0.9044], ["O", 0.1251, 0.0059, 0.6748], ["O", 0.5817, 0.4472, 0.7857], ["N", 0.702, 0.9487, 0.9498], ["O", 0.8136, 0.6455, 0.8258], ["Ge", 0.5331, 0.0604, 0.7599], ["O", 0.4763, 0.8465, 0.7408], ["N", 0.9859, 0.6341, 0.7525], ["O", 0.6176, 0.572, 0.6321], ["O", 0.9202, 0.1566, 0.8413], ["O", 0.6008, 0.8106, 0.6693], ["O", 0.5681, 0.1881, 0.5338], ["N", 0.4789, 0.8768, 0.8882], ["O", 0.0181, 0.0288, 0.4637], ["Ge", 0.8271, 0.0933, 0.7413], ["Al", 0.4893, 0.3267, 0.8093], ["O", 0.2094, 0.5337, 0.7163], ["Ge", 0.6721, 0.1253, 0.4985], ["O", 0.998, 0.5207, 0.5468], ["Al", 0.8512, 0.5614, 0.5585], ["Ge", 0.797, 0.0477, 0.5821], ["Al", 0.1209, 0.678, 0.7154], ["O", 0.5054, 0.9294, 0.5333], ["Ge", 0.137, 0.3895, 0.9198], ["Ge", 0.0798, 0.6909, 0.9169], ["Ge", 0.9688, 0.0232, 0.516], ["Al", 0.4772, 0.8542, 0.8312], ["O", 0.6285, 0.6338, 0.9863], ["O", 0.3876, 0.3812, 0.4379], ["O", 0.1325, 0.1144, 0.9823], ["N", 0.81, 0.4869, 0.9567], ["O", 0.8774, 0.8577, 0.8059], ["O", 0.588, 0.1327, 0.9958], ["Al", 0.9043, 0.5155, 0.7192], ["O", 0.1095, 0.9598, 0.8374], ["Ge", 0.1193, 0.5238, 0.5093]]}, "definitions": "The barrier for holes is the channel's valence edge less the insulator's, and that for electrons is the insulator's conduction edge less the channel's. By our own rule, the glass's valence edge passes over one filled level for every 20 anions, which in oxides usually puts it 0.2 to 0.7 eV under the highest, and with nitrogen can put it further. Its conduction edge passes over up to as many empty levels that are spread over fewer than ten atoms.", "notes_on_the_results": {"why_null": "Most of this design's stacks have no gap, so charge can cross their interfaces and pin the line-up. The mean barriers are left null, as are those of each stack with no gap."}, "run_times": ["r²SCAN and HSE06 on the channel's crystal in our DFT code (8 atoms): 26 s on 16 vCPUs (Intel Xeon).", "melt, quench and vibrations of the glass with PET-MAD, 6 runs (119 atoms): 2,184 to 2,567 s each on 4 vCPUs (AMD EPYC).", "r²SCAN relaxation of the glass in our DFT code, 6 runs (119 atoms): 237 to 521 s each on 16 vCPUs (Intel Xeon).", "levels of the glass in our DFT code, once with HSE06 and twice with dielectric-dependent PBE0, 6 runs (119 atoms): 256 to 928 s each on 16 vCPUs (AMD EPYC, Intel Xeon).", "melt and quench of the insulator on the channel with PET-MAD, 10 runs (234 atoms): 526 to 2,603 s each on 16 vCPUs (AMD EPYC, Intel Xeon).", "r²SCAN relaxation of the stack in our DFT code, 10 runs (234 atoms): 200 to 549 s each on 16 vCPUs (AMD EPYC, Intel Xeon)."]}